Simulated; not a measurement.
{"formula": "Mn2Pd5Zn", "space_group": "Pbam", "property": "relaxed structure and formation energy", "method": {"name": "r²SCAN", "program": "dft", "known_error": "On magnetic metals in our tests, it missed measured formation enthalpies by 0.08 eV per atom and volumes by 2% on average. Its competing phases and elements may have used any of our builds. Put on one zero, their energies agreed within 0.13 meV per atom in nine of ten, but about one magnetic run in fifty ended in another state."}, "notes": ["A learned potential took the relaxation's first steps, and DFT finished it. No distortion of lower symmetry was looked for, except any that an order of spins or orbitals brings, so the crystal may be unstable against one.", "The hull is built from a list of measured and predicted phases of these elements, in the same method. Most of those were relaxed by a learned potential and then loosely by DFT, which in a few left the potential's cell as it was.", "In our tests the cohesive energies of 22 transition metals missed by 0.4 eV per atom on average, and a compound carries its elements' errors in proportion.", "The states at the Fermi level are averaged over about 0.1 eV.", "A label such as Pd1 counts that element's sites, in the structure's order.", "The formation energy is relative to antiferromagnetic δ-Mn (lower in r²SCAN than its usual form), fcc Pd (ferromagnetic in r²SCAN, unlike the real metal; the moments lower that metal by about 10 meV per Pd atom) and hcp Zn.", "Our list of phases has no other structure of this formula, so none was compared.", "r²SCAN can give a metal moments that are too large, or that the real one lacks, and can choose the wrong order."], "values": {"formation_energy_eV_per_atom": -0.504, "energy_above_hull_meV_per_atom": 0, "cohesive_energy_eV_per_atom": 4.06, "band_gap_eV": 0.0, "states_at_fermi_level_per_eV_per_atom": 0.24, "unenhanced_sommerfeld_coefficient_mJ_per_K2_per_mol_of_atoms": 0.56, "density_g_per_cm3": 10.05, "volume_Å3_per_atom": 14.61, "magnetic_order": "ferromagnetic", "kind_of_order_is_decided_in_this_method": true, "net_moment_μB_per_formula_unit": 8.98, "dimensions_of_bonding": 3, "is_polar": false, "nearest_neighbours_Å": {"Pd–Zn": 2.58, "Mn–Pd": 2.67}, "neighbours": {"Mn": "10 Pd at 2.67 to 2.78 Å and 2 Zn at 2.99 Å [cuboctahedron]", "Pd1": "4 Mn at 2.70 Å, 2 Zn at 2.71 Å and 6 Pd (2 at 2.77 and 4 at 2.86 Å) [cuboctahedron]", "Pd2": "2 Zn at 2.58 Å, 4 Mn (2 at 2.70, 1 at 2.71 and 1 at 2.74 Å) and 6 Pd (2 at 2.84 and 4 at 2.86 Å)", "Pd3": "1 Zn at 2.62 Å, 4 Mn (2 at 2.67 and 2 at 2.78 Å) and 7 Pd at 2.71 to 2.86 Å [cuboctahedron]", "Zn": "8 Pd (4 at 2.58, 2 at 2.62 and 2 at 2.71 Å) and 4 Mn at 2.99 Å [distorted cuboctahedron]"}, "shortest_distances_of_other_pairs_Å": {"Mn–Mn": 3.58}, "lowest_mixture_of_other_formulas": [{"formula": "MnPd5Zn2", "space_group": "I4/mmm", "share_of_atoms": 0.5, "formation_energy_eV_per_atom": -0.507, "structure_is_from": "Alexandria"}, {"formula": "MnPd2", "space_group": "Pnma", "share_of_atoms": 0.3, "formation_energy_eV_per_atom": -0.454, "structure_is_from": "the Materials Project"}, {"formula": "Mn7Pd9", "space_group": "I4/mmm", "share_of_atoms": 0.2, "formation_energy_eV_per_atom": -0.521, "structure_is_from": "the Materials Project"}], "energy_above_that_mixture_meV_per_atom": -10}, "structure": {"cell": {"a": 5.419, "b": 10.694, "c": 4.035}, "sites": [["Mn", "4g", 0.1942, 0.1355, 0], ["Pd", "2b", 0, 0, 0.5], ["Pd", "4g", 0.1981, 0.3883, 0], ["Pd", "4h", 0.0633, 0.743, 0.5], ["Zn", "2d", 0, 0.5, 0.5]], "relaxed_in": "r²SCAN", "before_relaxation": {"source": "a calculated one from the Alexandria database", "space_group": "Pbam", "cell": {"a": 5.464, "b": 10.804, "c": 4.04}, "sites": [["Mn", "4g", 0.1989, 0.1352, 0], ["Pd", "2b", 0, 0, 0.5], ["Pd", "4g", 0.2025, 0.3873, 0], ["Pd", "4h", 0.0583, 0.7437, 0.5], ["Zn", "2d", 0, 0.5, 0.5]]}}, "notes_on_the_results": {"notes": ["The relaxed crystal is itself among the listed phases, one from Alexandria.", "Its electrons could fill whole bands, but these overlap the next by at least 1.91 eV."]}, "run_times": {"relaxation_and_ground_state": ["The learned potential PET-OMat, first guess at the structure, which DFT may not use (16 atoms): 8 s on 4 vCPUs (Intel Xeon).", "r²SCAN single point, 5 runs (spin-polarised): from 39 s (16 atoms, 48 k-points) to 2.3 min (32 atoms, 96 k-points, light settings) on 4 vCPUs (Intel Xeon), summing to 8.2 min.", "r²SCAN single point, 12 runs (spin-polarised): from 13 s (16 atoms, 192 k-points, light settings) to 80 s (64 atoms, 48 k-points, light settings) on 16 vCPUs, summing to 6.8 min.", "r²SCAN relaxation (16 atoms, 180 k-points, spin-polarised, 4 steps): 66 s on 4 vCPUs (AMD EPYC).", "r²SCAN relaxation, 2 runs (spin-polarised, 4 steps): 53 s (32 atoms, 80 k-points) and 1.8 min (16 atoms, 378 k-points) on 16 vCPUs.", "r²SCAN single point with band energies (16 atoms, 378 k-points, bands at 183 k-points, spin-polarised): 3.4 min on 4 vCPUs (Intel Xeon Platinum 8124M).", "Together these used 3.4 vCPU-hours."]}}